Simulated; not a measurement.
{"material": "TiAl on Ga₂AsP(001)", "family": "semiconductors under one contact", "design": {"semiconductor": "Ga2AsP", "face": "(001)", "contact": "TiAl"}, "name": "TiAl on Ga₂AsP(001)", "semiconductor": "Ga2AsP", "semiconductor_face": "(001)", "contact": "TiAl", "contact_structure": "L1₀", "contact_space_group": "P4/mmm", "spin": "none, so any magnetic order is left out", "terminating_element": null, "segregated_element": null, "method": "Periodic cells of alternating semiconductor and contact, each with two interfaces and its own orientation of the contact, which takes the strain. The learned potential PET-MAD chose each cell's endings and arrangement. Our DFT code then relaxed all but the semiconductor's middle in r²SCAN (PAW, 480 eV). A barrier joins r²SCAN's Fermi level to the bulk's HSE06 band edges through the electrostatic potential in that middle, with spin–orbit coupling in the valence edge. It and the interface energy are means of the cell's two interfaces. The interface energy is against the bulk semiconductor and the strained contact, whose strain energy is the learned potential's, at the chemical potentials given, which are in the middle of any range that is left free, and against the pure element for any added atoms. That with no reservoir has each cell at the potentials that favour it least, of those that the two crystals allow with the difference between the two mixed elements held as given. A relaxation has settled once its forces are under 0.12 eV/Å and the next step promises under 0.03 eV, or once they are under 0.35 eV/Å and two steps have gained under 0.03 eV.", "check_against_measurements": {"summary": "The calculated electron barriers were compared with 84 published values, for cleanly laid metals and a few silicides on 16 semiconductors, and their difference between two semiconductors under one contact was 0.42 eV off (root mean square), or 0.38 eV without two partly finished cases. Diamond, SiC, GaN and ZnO were then set aside, as their barriers had been 0.6 to 1.2 eV off in separate checks of changing the contact, and on the other eleven it was 0.30 eV off, against 0.58 eV for predicting none, with barriers that were 0.16 eV too low on average, and nearly 0.4 eV on ZnS, ZnTe and CdTe. The difference between two contacts on one III–V crystal was worse than predicting none, and so was that between two nitrides or other such compounds on Si or Ge. On Ge, counting a later comparison, six of the seven contacts that were calculated under 0.35 eV measure 0.49 to 0.60. The ordered alloys, InAs, GaSb, AlSb, AlP, BP, BAs, BeTe, CdSe, the polar faces of CdS, compound contacts on any of these but Si and Ge, hole barriers, interface energies and the effect of changing the face are unchecked.", "properties": {"electron barrier": {"bar": "missed, with an error in a change of 0.42 eV, against a bar of 0.40 and 1.50 for predicting no change, once two partly finished cases are counted", "least_change_taken_as_resolved": "0.45 eV"}}, "failed": {"a barrier's change between two contacts on one III–V crystal": "an error in a change of 0.22 eV, against a bar of 0.40 and 0.17 for predicting no change", "a barrier's change between two nitrides or other such compounds on Si or Ge": "an error in a change of 0.36 eV, against a bar of 0.40 and 0.26 for predicting no change"}}, "notes": ["arsenic's chemical potential is against its layers as r²SCAN relaxed them, which lie much further apart than in grey arsenic", "every interface is clean and at 0 K; the search lets the outer 3 to 4 Å of each crystal mix, which for a reactive metal can take up most or all of the contact, as that may be only 11 Å thick", "the search is short and can miss the lowest arrangement, and the barriers have no image lowering or band bending", "the k-mesh is shifted to leave out the zone's centre, so states at a band's very edge aren't sampled; a negative barrier means that the Fermi level lies in the band, and its size is rough", "VASP supplied the band edges' small steps from the k-mesh to the true extrema, and the spin–orbit shift", "the two mixed elements' chemical potentials differ as the energies of formation of GaAs and GaP do, or as nearly as the contact allows", "Ga₂AsP is an ordered crystal, which stands for the alloy with equal parts"], "caution": "Some of these results are doubtful; see the notes after them.", "electron_barrier_eV": 0.75, "hole_barrier_eV": 1.06, "hse06_band_gap_eV": 1.81, "interface_energy_J_per_m2": 0.44, "interface_energy_with_no_reservoir_J_per_m2": 1.0, "values_are": "means over the cells", "cells_without_a_result": 0, "barrier_standard_error_eV": 0.15, "barrier_standard_error_is": "from these cells' scatter", "chemical_potentials_against_the_elements_eV": {"Ga": -0.44, "As": -0.44, "P": -0.59, "Ti": -0.45, "Al": -0.45}, "cells": [{"contact_face": "(001)", "contact_strains_percent": [-1.1, -1.1], "area_angstrom2": 61.8, "formula": "Al24As20Ga36P20Ti33", "electron_barrier_eV": 0.89, "hole_barrier_eV": 0.92, "interface_energy_J_per_m2": 0.25, "k_mesh": [4, 4, 1], "largest_force_eV_per_angstrom": 0.119, "relaxation_settled": true, "thickest_mixed_layer_angstrom": 1.7, "contact_atoms": 57, "contact_atoms_over_3.6_angstrom_from_the_semiconductors": 34, "structure_from_the_learned_potential": {"lattice_angstrom": [[7.861, 0.0, 0.0], [0.0, 7.861, 0.0], [-1.971, 1.258, 40.837]], "species": ["Al", "Al", "Al", "Al", "Al", "Al", "Al", "Al", "Ti", "Ti", "Ti", "Ti", "Ti", "Ti", "Ti", "Ti", "P", "P", "P", "P", "Ga", "Ti", "Ga", "Ga", "Ga", "As", "As", "As", "As", "Ga", "Ga", "Ga", "Ga", "P", "P", "P", "P", "Ga", "Ga", "Ga", "Ga", "As", "As", "As", "As", "Ga", "Ga", "Ga", "Ga", "P", "P", "P", "P", "Ga", "Ga", "Ga", "Ga", "As", "As", "As", "As", "Ga", "Ga", "Ga", "Ga", "P", "P", "P", "P", "Ga", "Ga", "Ga", "Ga", "As", "As", "As", "As", "Ga", "Ga", "Ga", "Ga", "P", "P", "P", "P", "Ga", "Ga", "Ga", "Ga", "Ti", "Ti", "As", "As", "As", "As", "Ti", "Ti", "Ti", "Ti", "Ti", "Ti", "Al", "Al", "Al", "Al", "Al", "Al", "Al", "Al", "Ti", "Ti", "Ti", "Ti", "Ti", "Ti", "Ti", "Ti", "Al", "Al", "Al", "Al", "Al", "Al", "Al", "Al", "Ti", "Ti", "Ti", "Ti", "Ti", "Ti", "Ti", "Ti"], "cartesian_positions_angstrom": [[3.934, 5.948, -16.388], [5.931, 3.94, -16.358], [1.939, 3.941, -16.359], [3.935, 2.0, -16.346], [5.923, 0.061, -16.34], [1.947, 0.061, -16.341], [0.005, 5.936, -16.32], [0.006, 1.988, -16.272], [3.936, 3.963, -14.411], [5.873, 5.934, -14.375], [1.998, 5.935, -14.372], [3.936, 0.079, -14.338], [0.006, 3.969, -14.225], [1.98, 1.979, -14.2], [5.89, 1.978, -14.2], [0.006, 7.858, -14.176], [5.889, 4.119, -12.63], [1.981, 4.118, -12.626], [2.066, 7.696, -12.573], [5.8, 7.693, -12.574], [3.935, 2.391, -12.227], [3.936, 5.775, -12.198], [0.002, 0.004, -11.226], [0.004, 3.993, -11.204], [3.929, 7.767, -10.625], [0.001, 1.989, -9.826], [-0.002, 5.931, -9.757], [3.93, 2.114, -9.777], [3.929, 5.504, -9.664], [1.916, 1.989, -8.322], [5.943, 1.991, -8.325], [5.899, 5.889, -8.291], [1.956, 5.887, -8.291], [5.89, 0.013, -6.984], [5.91, 3.927, -6.95], [1.97, 7.873, -6.984], [1.95, 3.926, -6.95], [0.0, 0.0, -5.61], [7.861, 3.931, -5.61], [3.93, 7.862, -5.61], [3.93, 3.931, -5.61], [0.0, 1.965, -4.171], [0.0, 5.896, -4.171], [3.93, 1.965, -4.171], [3.93, 5.896, -4.171], [5.896, 1.965, -2.731], [5.896, 5.896, -2.731], [1.965, 1.965, -2.731], [1.965, 5.896, -2.731], [5.896, 0.0, -1.39], [5.896, 3.931, -1.39], [1.965, 7.862, -1.39], [1.965, 3.931, -1.39], [0.0, 0.0, -0.048], [7.861, 3.931, -0.048], [3.93, 7.862, -0.048], [3.93, 3.931, -0.048], [0.0, 1.965, 1.39], [0.0, 5.896, 1.39], [3.93, 1.965, 1.39], [3.93, 5.896, 1.39], [5.896, 1.965, 2.83], [5.896, 5.896, 2.83], [1.965, 1.965, 2.83], [1.965, 5.896, 2.83], [5.896, 0.0, 4.172], [5.896, 3.931, 4.172], [1.965, 7.862, 4.172], [1.965, 3.931, 4.172], [0.0, 0.0, 5.513], [7.861, 3.931, 5.513], [3.93, 7.862, 5.513], [3.93, 3.931, 5.513], [0.0, 1.987, 6.989], [-0.0, 5.88, 6.929], [3.93, 1.987, 6.989], [3.93, 5.88, 6.929], [5.896, 5.926, 8.337], [1.965, 5.926, 8.337], [5.896, 2.025, 8.438], [1.966, 2.024, 8.438], [1.967, 7.848, 9.696], [5.898, 7.848, 9.696], [5.891, 4.041, 9.827], [1.961, 4.041, 9.827], [0.004, 7.296, 10.894], [3.934, 7.296, 10.894], [7.853, 4.833, 11.364], [3.923, 4.832, 11.364], [5.891, 2.953, 11.988], [1.959, 2.954, 11.988], [3.924, 1.264, 12.594], [-0.004, 1.263, 12.594], [1.964, 5.195, 13.582], [5.895, 5.201, 13.587], [3.926, 6.88, 14.054], [0.004, 6.88, 14.055], [7.855, 3.545, 14.056], [3.934, 3.545, 14.056], [5.891, 1.277, 14.294], [1.961, 1.276, 14.295], [5.893, 7.157, 16.198], [1.962, 7.158, 16.199], [1.962, 3.293, 16.217], [7.858, 1.298, 16.215], [3.927, 1.298, 16.215], [5.893, 3.293, 16.218], [3.928, 5.23, 16.308], [-0.002, 5.23, 16.308], [1.965, 1.292, 18.252], [-0.0, 7.167, 18.286], [1.965, 5.228, 18.337], [0.001, 3.287, 18.286], [5.895, 1.291, 18.25], [3.93, 7.167, 18.286], [5.896, 5.228, 18.336], [3.93, 3.287, 18.286], [3.928, 1.293, 20.344], [1.964, 7.203, 20.367], [3.927, 5.229, 20.374], [1.964, 3.25, 20.36], [0.0, 1.293, 20.344], [5.894, 7.203, 20.362], [0.001, 5.229, 20.375], [5.894, 3.249, 20.354], [1.965, 1.304, 22.427], [-0.012, 7.2, 22.438], [1.965, 5.216, 22.437], [-0.01, 3.251, 22.421], [5.895, 1.302, 22.421], [3.942, 7.199, 22.439], [5.895, 5.216, 22.424], [3.941, 3.25, 22.421]]}, "structure_relaxed_in_r2scan": {"lattice_angstrom": [[7.861, 0.0, 0.0], [0.0, 7.861, 0.0], [-1.97, 1.266, 40.794]], "species": ["Al", "Al", "Al", "Al", "Al", "Al", "Al", "Al", "Ti", "Ti", "Ti", "Ti", "Ti", "Ti", "Ti", "Ti", "P", "P", "P", "P", "Ga", "Ti", "Ga", "Ga", "Ga", "As", "As", "As", "As", "Ga", "Ga", "Ga", "Ga", "P", "P", "P", "P", "Ga", "Ga", "Ga", "Ga", "As", "As", "As", "As", "Ga", "Ga", "Ga", "Ga", "P", "P", "P", "P", "Ga", "Ga", "Ga", "Ga", "As", "As", "As", "As", "Ga", "Ga", "Ga", "Ga", "P", "P", "P", "P", "Ga", "Ga", "Ga", "Ga", "As", "As", "As", "As", "Ga", "Ga", "Ga", "Ga", "P", "P", "P", "P", "Ga", "Ga", "Ga", "Ga", "Ti", "Ti", "As", "As", "As", "As", "Ti", "Ti", "Ti", "Ti", "Ti", "Ti", "Al", "Al", "Al", "Al", "Al", "Al", "Al", "Al", "Ti", "Ti", "Ti", "Ti", "Ti", "Ti", "Ti", "Ti", "Al", "Al", "Al", "Al", "Al", "Al", "Al", "Al", "Ti", "Ti", "Ti", "Ti", "Ti", "Ti", "Ti", "Ti"], "cartesian_positions_angstrom": [[3.934, 5.956, -16.356], [5.94, 3.947, -16.358], [1.928, 3.947, -16.358], [3.934, 2.003, -16.357], [5.931, 0.064, -16.335], [1.937, 0.064, -16.334], [0.004, 5.938, -16.29], [0.004, 1.992, -16.281], [3.934, 3.929, -14.431], [5.854, 5.95, -14.365], [2.014, 5.95, -14.365], [3.934, 0.135, -14.339], [0.004, 3.952, -14.193], [1.968, 1.981, -14.191], [5.9, 1.982, -14.191], [0.004, 7.871, -14.127], [5.872, 4.126, -12.63], [1.995, 4.127, -12.63], [2.065, 7.706, -12.556], [5.802, 7.706, -12.555], [3.934, 2.441, -12.232], [3.935, 5.744, -12.277], [0.002, -0.005, -11.236], [0.003, 3.975, -11.243], [3.929, 7.734, -10.639], [0.001, 1.986, -9.812], [0.001, 5.911, -9.753], [3.931, 2.086, -9.772], [3.931, 5.502, -9.652], [1.925, 1.989, -8.324], [5.936, 1.99, -8.324], [5.894, 5.894, -8.294], [1.968, 5.894, -8.294], [5.896, 0.016, -6.969], [5.909, 3.93, -6.941], [1.966, 7.877, -6.969], [1.952, 3.93, -6.941], [0.0, 0.0, -5.61], [7.861, 3.931, -5.61], [3.93, 7.862, -5.61], [3.93, 3.931, -5.61], [0.0, 1.965, -4.171], [0.0, 5.896, -4.171], [3.93, 1.965, -4.171], [3.93, 5.896, -4.171], [5.896, 1.965, -2.731], [5.896, 5.896, -2.731], [1.965, 1.965, -2.731], [1.965, 5.896, -2.731], [5.896, 0.0, -1.39], [5.896, 3.931, -1.39], [1.965, 7.862, -1.39], [1.965, 3.931, -1.39], [0.0, 0.0, -0.048], [7.861, 3.931, -0.048], [3.93, 7.862, -0.048], [3.93, 3.931, -0.048], [0.0, 1.965, 1.39], [0.0, 5.896, 1.39], [3.93, 1.965, 1.39], [3.93, 5.896, 1.39], [5.896, 1.965, 2.83], [5.896, 5.896, 2.83], [1.965, 1.965, 2.83], [1.965, 5.896, 2.83], [5.896, 0.0, 4.172], [5.896, 3.931, 4.172], [1.965, 7.862, 4.172], [1.965, 3.931, 4.172], [0.0, 0.0, 5.513], [7.861, 3.931, 5.513], [3.93, 7.862, 5.513], [3.93, 3.931, 5.513], [-0.0, 1.984, 6.985], [-0.001, 5.879, 6.925], [3.93, 1.984, 6.985], [3.93, 5.879, 6.925], [5.895, 5.91, 8.342], [1.964, 5.91, 8.342], [5.895, 2.01, 8.454], [1.965, 2.01, 8.455], [1.964, 7.833, 9.685], [5.894, 7.833, 9.685], [5.894, 4.03, 9.827], [1.964, 4.031, 9.829], [-0.001, 7.255, 10.899], [3.929, 7.255, 10.9], [7.858, 4.801, 11.398], [3.93, 4.8, 11.397], [5.894, 2.909, 11.971], [1.964, 2.908, 11.972], [3.928, 1.259, 12.587], [-0.001, 1.259, 12.587], [1.963, 5.23, 13.622], [5.894, 5.233, 13.617], [3.928, 6.923, 14.102], [-0.002, 6.923, 14.102], [7.855, 3.573, 14.063], [3.932, 3.573, 14.062], [5.894, 1.286, 14.285], [1.963, 1.288, 14.288], [5.894, 7.177, 16.239], [1.963, 7.175, 16.237], [1.963, 3.294, 16.233], [7.856, 1.322, 16.222], [3.931, 1.322, 16.222], [5.894, 3.291, 16.236], [3.932, 5.236, 16.343], [-0.005, 5.236, 16.343], [1.963, 1.313, 18.25], [0.003, 7.189, 18.283], [1.963, 5.236, 18.343], [-0.0, 3.284, 18.292], [5.894, 1.309, 18.265], [3.924, 7.189, 18.283], [5.894, 5.239, 18.359], [3.927, 3.284, 18.292], [3.921, 1.302, 20.348], [1.963, 7.218, 20.363], [3.921, 5.243, 20.368], [1.963, 3.257, 20.359], [0.006, 1.302, 20.348], [5.894, 7.217, 20.352], [0.006, 5.243, 20.368], [5.894, 3.255, 20.346], [1.964, 1.319, 22.417], [-0.012, 7.214, 22.428], [1.964, 5.228, 22.425], [-0.019, 3.261, 22.4], [5.894, 1.308, 22.377], [3.939, 7.214, 22.428], [5.894, 5.231, 22.382], [3.946, 3.261, 22.4]]}}, {"contact_face": "(100)", "contact_strains_percent": [-1.1, -3.3], "area_angstrom2": 61.8, "formula": "Al28As20Ga36P20Ti29", "electron_barrier_eV": 0.44, "hole_barrier_eV": 1.37, "interface_energy_J_per_m2": 0.51, "rough_electron_barriers_at_the_semiconductors_upper_and_lower_faces_from_the_field_in_its_middle_eV": [0.19, 0.68], "k_mesh": [4, 4, 1], "largest_force_eV_per_angstrom": 0.087, "relaxation_settled": true, "thickest_mixed_layer_angstrom": 0.2, "contact_atoms": 57, "contact_atoms_over_3.6_angstrom_from_the_semiconductors": 40, "structure_from_the_learned_potential": {"lattice_angstrom": [[7.861, 0.0, 0.0], [0.0, 7.861, 0.0], [1.976, 1.958, 40.945]], "species": ["Al", "Al", "Al", "Al", "Ti", "Ti", "Ti", "Ti", "Al", "Al", "Al", "Al", "Ti", "Ti", "Ti", "Ti", "P", "P", "P", "P", "Ti", "Ga", "Ga", "Ga", "Ga", "As", "As", "As", "As", "Ga", "Ga", "Ga", "Ga", "P", "P", "P", "P", "Ga", "Ga", "Ga", "Ga", "As", "As", "As", "As", "Ga", "Ga", "Ga", "Ga", "P", "P", "P", "P", "Ga", "Ga", "Ga", "Ga", "As", "As", "As", "As", "Ga", "Ga", "Ga", "Ga", "P", "P", "P", "P", "Ga", "Ga", "Ga", "Ga", "As", "As", "As", "As", "Ga", "Ga", "Ga", "Ga", "P", "P", "P", "P", "Ga", "Ga", "Ga", "Ga", "As", "As", "As", "As", "Ti", "Ti", "Ti", "Ti", "Al", "Al", "Al", "Al", "Ti", "Ti", "Ti", "Ti", "Al", "Al", "Al", "Al", "Ti", "Al", "Ti", "Al", "Ti", "Al", "Ti", "Al", "Ti", "Al", "Ti", "Al", "Ti", "Al", "Ti", "Al", "Ti", "Al", "Ti", "Al", "Ti", "Al", "Ti", "Al"], "cartesian_positions_angstrom": [[5.893, 0.013, -16.492], [1.974, 0.013, -16.492], [1.974, 3.916, -16.493], [5.893, 3.917, -16.492], [0.004, 5.896, -16.465], [3.934, 5.896, -16.453], [0.005, 1.966, -16.429], [3.935, 1.966, -16.423], [0.003, 0.026, -14.583], [0.004, 3.906, -14.583], [3.934, 7.851, -14.521], [3.934, 3.941, -14.524], [1.991, 5.896, -14.426], [5.878, 5.898, -14.424], [5.876, 1.965, -14.319], [1.995, 1.965, -14.32], [1.942, 7.82, -12.715], [1.943, 3.972, -12.717], [5.92, 7.824, -12.714], [5.92, 3.971, -12.716], [0.008, 5.899, -12.567], [3.931, 7.83, -11.26], [3.932, 3.949, -11.26], [-0.002, 3.798, -11.135], [0.0, 0.127, -11.126], [3.93, 1.959, -9.83], [3.93, 5.89, -9.795], [0.0, 5.89, -9.729], [-0.001, 1.965, -9.646], [5.864, 5.894, -8.321], [1.996, 5.895, -8.319], [2.045, 1.964, -8.289], [5.814, 1.964, -8.287], [5.889, -0.007, -6.968], [5.889, 3.934, -6.967], [1.971, 7.856, -6.967], [1.971, 3.934, -6.967], [0.0, 0.0, -5.61], [7.861, 3.931, -5.61], [3.93, 7.862, -5.61], [3.93, 3.931, -5.61], [0.0, 1.965, -4.171], [0.0, 5.896, -4.171], [3.93, 1.965, -4.171], [3.93, 5.896, -4.171], [5.896, 1.965, -2.731], [5.896, 5.896, -2.731], [1.965, 1.965, -2.731], [1.965, 5.896, -2.731], [5.896, 0.0, -1.39], [5.896, 3.931, -1.39], [1.965, 7.862, -1.39], [1.965, 3.931, -1.39], [0.0, 0.0, -0.048], [7.861, 3.931, -0.048], [3.93, 7.862, -0.048], [3.93, 3.931, -0.048], [0.0, 1.965, 1.39], [0.0, 5.896, 1.39], [3.93, 1.965, 1.39], [3.93, 5.896, 1.39], [5.896, 1.965, 2.83], [5.896, 5.896, 2.83], [1.965, 1.965, 2.83], [1.965, 5.896, 2.83], [5.896, 0.0, 4.172], [5.896, 3.931, 4.172], [1.965, 7.862, 4.172], [1.965, 3.931, 4.172], [0.0, 0.0, 5.513], [7.861, 3.931, 5.513], [3.93, 7.862, 5.513], [3.93, 3.931, 5.513], [-0.001, 1.965, 6.97], [-0.001, 5.896, 6.97], [3.93, 1.965, 6.97], [3.93, 5.896, 6.97], [1.964, 5.897, 8.384], [5.895, 5.896, 8.384], [5.895, 1.966, 8.384], [1.964, 1.966, 8.384], [5.895, 3.93, 9.748], [1.964, 3.93, 9.748], [5.894, 7.861, 9.748], [1.964, 7.861, 9.748], [3.929, 7.863, 11.045], [3.929, 3.932, 11.045], [-0.001, 7.863, 11.045], [-0.001, 3.932, 11.045], [0.017, 1.964, 12.567], [3.947, 5.895, 12.567], [3.947, 1.964, 12.567], [0.016, 5.895, 12.567], [3.938, 3.922, 14.316], [0.008, 3.922, 14.316], [0.008, 7.853, 14.315], [3.938, 7.853, 14.315], [1.975, 1.957, 14.369], [1.975, 5.888, 14.369], [5.905, 1.957, 14.369], [5.905, 5.888, 14.369], [1.975, 7.853, 16.302], [5.906, 3.922, 16.302], [1.975, 3.922, 16.302], [5.906, 7.853, 16.302], [0.01, 5.888, 16.366], [0.01, 1.956, 16.366], [3.94, 5.888, 16.366], [3.94, 1.956, 16.366], [0.012, 7.854, 18.382], [1.976, 5.888, 18.365], [0.012, 3.923, 18.378], [1.976, 1.956, 18.365], [3.942, 7.854, 18.382], [5.906, 5.888, 18.365], [3.942, 3.923, 18.378], [5.906, 1.956, 18.365], [5.909, 7.854, 20.408], [0.013, 5.887, 20.403], [5.909, 3.923, 20.402], [0.013, 1.957, 20.403], [1.978, 7.854, 20.411], [3.943, 5.887, 20.403], [1.978, 3.923, 20.403], [3.943, 1.957, 20.403], [3.946, 7.854, 22.431], [5.909, 5.882, 22.446], [3.945, 3.923, 22.428], [5.909, 1.963, 22.446], [0.013, 7.854, 22.431], [1.979, 5.882, 22.449], [0.014, 3.923, 22.428], [1.979, 1.963, 22.449]]}, "structure_relaxed_in_r2scan": {"lattice_angstrom": [[7.861, 0.0, 0.0], [0.0, 7.861, 0.0], [1.978, 1.959, 40.945]], "species": ["Al", "Al", "Al", "Al", "Ti", "Ti", "Ti", "Ti", "Al", "Al", "Al", "Al", "Ti", "Ti", "Ti", "Ti", "P", "P", "P", "P", "Ti", "Ga", "Ga", "Ga", "Ga", "As", "As", "As", "As", "Ga", "Ga", "Ga", "Ga", "P", "P", "P", "P", "Ga", "Ga", "Ga", "Ga", "As", "As", "As", "As", "Ga", "Ga", "Ga", "Ga", "P", "P", "P", "P", "Ga", "Ga", "Ga", "Ga", "As", "As", "As", "As", "Ga", "Ga", "Ga", "Ga", "P", "P", "P", "P", "Ga", "Ga", "Ga", "Ga", "As", "As", "As", "As", "Ga", "Ga", "Ga", "Ga", "P", "P", "P", "P", "Ga", "Ga", "Ga", "Ga", "As", "As", "As", "As", "Ti", "Ti", "Ti", "Ti", "Al", "Al", "Al", "Al", "Ti", "Ti", "Ti", "Ti", "Al", "Al", "Al", "Al", "Ti", "Al", "Ti", "Al", "Ti", "Al", "Ti", "Al", "Ti", "Al", "Ti", "Al", "Ti", "Al", "Ti", "Al", "Ti", "Al", "Ti", "Al", "Ti", "Al", "Ti", "Al"], "cartesian_positions_angstrom": [[5.897, 0.007, -16.51], [1.969, 0.007, -16.51], [1.969, 3.923, -16.51], [5.896, 3.923, -16.51], [0.002, 5.896, -16.475], [3.933, 5.896, -16.476], [0.003, 1.965, -16.463], [3.933, 1.965, -16.47], [0.002, 0.032, -14.597], [0.002, 3.898, -14.597], [3.933, 7.858, -14.568], [3.933, 3.933, -14.568], [2.02, 5.895, -14.431], [5.845, 5.896, -14.431], [5.868, 1.964, -14.346], [1.997, 1.964, -14.347], [1.96, 7.814, -12.737], [1.96, 3.977, -12.738], [5.904, 7.814, -12.737], [5.904, 3.977, -12.738], [-0.0, 5.895, -12.551], [3.932, 7.84, -11.259], [3.932, 3.947, -11.259], [0.002, 3.798, -11.124], [0.002, 0.13, -11.123], [3.93, 1.963, -9.799], [3.931, 5.893, -9.773], [0.001, 5.894, -9.717], [-0.0, 1.965, -9.63], [5.876, 5.895, -8.318], [1.986, 5.895, -8.318], [2.039, 1.965, -8.274], [5.822, 1.964, -8.274], [5.889, -0.008, -6.948], [5.889, 3.938, -6.948], [1.972, 7.853, -6.948], [1.972, 3.938, -6.948], [0.0, 0.0, -5.61], [7.861, 3.931, -5.61], [3.93, 7.862, -5.61], [3.93, 3.931, -5.61], [0.0, 1.965, -4.171], [0.0, 5.896, -4.171], [3.93, 1.965, -4.171], [3.93, 5.896, -4.171], [5.896, 1.965, -2.731], [5.896, 5.896, -2.731], [1.965, 1.965, -2.731], [1.965, 5.896, -2.731], [5.896, 0.0, -1.39], [5.896, 3.931, -1.39], [1.965, 7.862, -1.39], [1.965, 3.931, -1.39], [0.0, 0.0, -0.048], [7.861, 3.931, -0.048], [3.93, 7.862, -0.048], [3.93, 3.931, -0.048], [0.0, 1.965, 1.39], [0.0, 5.896, 1.39], [3.93, 1.965, 1.39], [3.93, 5.896, 1.39], [5.896, 1.965, 2.83], [5.896, 5.896, 2.83], [1.965, 1.965, 2.83], [1.965, 5.896, 2.83], [5.896, 0.0, 4.172], [5.896, 3.931, 4.172], [1.965, 7.862, 4.172], [1.965, 3.931, 4.172], [0.0, 0.0, 5.513], [7.861, 3.931, 5.513], [3.93, 7.862, 5.513], [3.93, 3.931, 5.513], [0.001, 1.965, 6.957], [0.001, 5.896, 6.957], [3.932, 1.965, 6.957], [3.932, 5.896, 6.957], [1.966, 5.895, 8.398], [5.897, 5.895, 8.399], [5.897, 1.964, 8.399], [1.966, 1.964, 8.398], [5.897, 3.929, 9.747], [1.967, 3.929, 9.744], [5.897, 7.86, 9.746], [1.967, 7.86, 9.743], [3.93, 7.859, 11.081], [3.93, 3.928, 11.082], [0.002, 7.859, 11.082], [0.003, 3.928, 11.082], [0.022, 1.962, 12.555], [3.945, 5.894, 12.555], [3.945, 1.962, 12.555], [0.021, 5.894, 12.555], [3.943, 3.926, 14.364], [0.013, 3.926, 14.364], [0.013, 7.856, 14.362], [3.943, 7.856, 14.362], [1.98, 1.96, 14.377], [1.98, 5.89, 14.377], [5.91, 1.96, 14.378], [5.91, 5.891, 14.378], [1.979, 7.856, 16.324], [5.909, 3.925, 16.324], [1.979, 3.925, 16.324], [5.91, 7.856, 16.325], [0.014, 5.89, 16.367], [0.014, 1.96, 16.367], [3.944, 5.89, 16.367], [3.944, 1.96, 16.367], [0.014, 7.855, 18.365], [1.979, 5.889, 18.373], [0.011, 3.924, 18.366], [1.979, 1.96, 18.373], [3.945, 7.855, 18.365], [5.91, 5.89, 18.372], [3.948, 3.924, 18.366], [5.91, 1.959, 18.372], [5.91, 7.855, 20.38], [0.015, 5.889, 20.398], [5.91, 3.924, 20.382], [0.015, 1.959, 20.398], [1.98, 7.855, 20.39], [3.945, 5.889, 20.398], [1.98, 3.924, 20.386], [3.945, 1.959, 20.398], [3.934, 7.855, 22.419], [5.91, 5.889, 22.421], [3.939, 3.924, 22.426], [5.91, 1.959, 22.421], [0.026, 7.855, 22.419], [1.98, 5.89, 22.428], [0.021, 3.924, 22.426], [1.98, 1.958, 22.428]]}}, {"contact_face": "(110)", "contact_strains_percent": [2.6, -1.1], "area_angstrom2": 46.3, "formula": "Al17As16Ga27P14Ti22", "electron_barrier_eV": 0.91, "hole_barrier_eV": 0.9, "interface_energy_J_per_m2": 0.58, "rough_electron_barriers_at_the_semiconductors_upper_and_lower_faces_from_the_field_in_its_middle_eV": [1.06, 0.77], "k_mesh": [6, 4, 1], "largest_force_eV_per_angstrom": 0.107, "relaxation_settled": true, "thickest_mixed_layer_angstrom": 0.7, "contact_atoms": 39, "contact_atoms_over_3.6_angstrom_from_the_semiconductors": 22, "structure_from_the_learned_potential": {"lattice_angstrom": [[3.93, 3.931, 0.0], [-7.861, 3.931, 0.0], [-2.482, 0.362, 39.648]], "species": ["Ti", "Ti", "Ti", "Ti", "Al", "Al", "Al", "Al", "Ti", "Ti", "Ti", "Ti", "P", "P", "As", "Ti", "Ga", "Ga", "Ga", "As", "As", "As", "Ga", "Ga", "Ga", "P", "P", "P", "Ga", "Ga", "Ga", "As", "As", "As", "Ga", "Ga", "Ga", "P", "P", "P", "Ga", "Ga", "Ga", "As", "As", "As", "Ga", "Ga", "Ga", "P", "P", "P", "Ga", "Ga", "Ga", "As", "As", "As", "Ga", "Ga", "Ga", "P", "P", "P", "Ga", "Ga", "Ga", "As", "Ti", "Al", "As", "As", "Ti", "Ti", "Ti", "Ti", "Al", "Al", "Al", "Al", "Ti", "Ti", "Ti", "Ti", "Al", "Al", "Al", "Al", "Ti", "Ti", "Ti", "Ti", "Al", "Al", "Al", "Al"], "cartesian_positions_angstrom": [[-4.053, 2.523, -16.86], [0.839, 1.55, -16.859], [2.815, 3.523, -16.857], [-2.098, 4.486, -16.851], [-4.559, 4.991, -15.57], [0.354, 4.008, -15.566], [-2.581, 6.939, -15.556], [-1.61, 2.043, -15.383], [0.806, 1.557, -14.047], [-4.033, 2.522, -14.026], [2.849, 3.535, -13.975], [-2.102, 4.484, -13.972], [-2.514, 6.951, -13.089], [0.431, 4.025, -13.076], [-4.655, 4.975, -13.006], [-1.544, 2.024, -12.422], [3.707, 3.832, -11.404], [-3.219, 3.894, -11.202], [-0.536, 4.032, -10.9], [-0.019, 1.876, -9.821], [-3.851, 5.888, -9.811], [-3.943, 2.07, -9.686], [-5.835, 5.87, -8.387], [-1.937, 1.903, -8.28], [-2.005, 5.963, -8.242], [-5.9, 3.976, -6.942], [1.962, 3.876, -6.974], [-1.958, 3.924, -6.982], [-3.93, 3.931, -5.61], [0.0, 0.0, -5.61], [0.0, 3.931, -5.61], [-3.93, 5.896, -4.171], [0.0, 1.965, -4.171], [0.0, 5.896, -4.171], [-5.896, 5.896, -2.731], [-1.965, 1.965, -2.731], [-1.965, 5.896, -2.731], [-5.896, 3.931, -1.39], [1.965, 3.931, -1.39], [-1.965, 3.931, -1.39], [-3.93, 3.931, -0.048], [0.0, 0.0, -0.048], [0.0, 3.931, -0.048], [-3.93, 5.896, 1.39], [0.0, 1.965, 1.39], [0.0, 5.896, 1.39], [-5.896, 5.896, 2.83], [-1.965, 1.965, 2.83], [-1.965, 5.896, 2.83], [-5.896, 3.931, 4.172], [1.965, 3.931, 4.172], [-1.965, 3.931, 4.172], [-3.93, 3.931, 5.513], [0.0, 0.0, 5.513], [0.0, 3.931, 5.513], [-3.888, 5.894, 6.927], [-0.034, 1.966, 6.984], [-0.006, 5.894, 6.959], [2.014, 2.027, 8.315], [-1.958, 5.805, 8.412], [-2.022, 1.956, 8.459], [-5.913, 3.94, 9.586], [1.862, 3.903, 9.76], [-1.923, 3.89, 9.894], [-0.011, 0.649, 10.731], [-4.066, 3.897, 10.941], [0.112, 3.17, 11.406], [-3.602, 6.122, 12.033], [-2.021, 4.292, 12.663], [2.603, 3.477, 13.137], [-4.033, 2.451, 13.168], [0.789, 1.361, 13.385], [0.261, 3.876, 14.233], [-4.579, 4.887, 14.36], [-2.594, 6.788, 14.376], [-1.645, 1.93, 14.378], [-2.12, 4.369, 15.696], [2.778, 3.392, 15.824], [-4.092, 2.41, 15.865], [0.829, 1.42, 15.923], [0.318, 3.891, 17.181], [-4.561, 4.853, 17.191], [-1.642, 1.929, 17.191], [-2.598, 6.803, 17.201], [-4.086, 2.402, 18.609], [0.825, 1.424, 18.615], [-2.118, 4.367, 18.581], [2.786, 3.39, 18.585], [-1.637, 1.914, 19.987], [-4.574, 4.854, 19.985], [0.331, 3.881, 19.987], [-2.61, 6.819, 19.985], [-4.089, 2.403, 21.4], [0.823, 1.422, 21.366], [-2.123, 4.368, 21.365], [2.79, 3.382, 21.365]]}, "structure_relaxed_in_r2scan": {"lattice_angstrom": [[3.93, 3.931, 0.0], [-7.861, 3.931, 0.0], [-2.467, 0.355, 39.635]], "species": ["Ti", "Ti", "Ti", "Ti", "Al", "Al", "Al", "Al", "Ti", "Ti", "Ti", "Ti", "P", "P", "As", "Ti", "Ga", "Ga", "Ga", "As", "As", "As", "Ga", "Ga", "Ga", "P", "P", "P", "Ga", "Ga", "Ga", "As", "As", "As", "Ga", "Ga", "Ga", "P", "P", "P", "Ga", "Ga", "Ga", "As", "As", "As", "Ga", "Ga", "Ga", "P", "P", "P", "Ga", "Ga", "Ga", "As", "As", "As", "Ga", "Ga", "Ga", "P", "P", "P", "Ga", "Ga", "Ga", "As", "Ti", "Al", "As", "As", "Ti", "Ti", "Ti", "Ti", "Al", "Al", "Al", "Al", "Ti", "Ti", "Ti", "Ti", "Al", "Al", "Al", "Al", "Ti", "Ti", "Ti", "Ti", "Al", "Al", "Al", "Al"], "cartesian_positions_angstrom": [[-4.052, 2.522, -16.84], [0.824, 1.562, -16.841], [2.799, 3.536, -16.846], [-2.089, 4.485, -16.843], [-4.549, 4.997, -15.577], [0.352, 4.016, -15.545], [-2.589, 6.946, -15.554], [-1.61, 2.054, -15.341], [0.819, 1.557, -14.037], [-4.019, 2.551, -13.996], [2.853, 3.534, -13.972], [-2.098, 4.526, -13.983], [-2.505, 6.948, -13.103], [0.398, 4.004, -13.083], [-4.659, 4.989, -13.043], [-1.495, 2.062, -12.43], [3.704, 3.833, -11.388], [-3.219, 3.859, -11.243], [-0.554, 4.033, -10.879], [-0.011, 1.87, -9.794], [-3.85, 5.867, -9.821], [-3.944, 2.076, -9.665], [-5.833, 5.868, -8.379], [-1.937, 1.904, -8.268], [-2.004, 5.97, -8.243], [-5.902, 3.976, -6.931], [1.967, 3.879, -6.962], [-1.961, 3.931, -6.971], [-3.93, 3.931, -5.61], [0.0, 0.0, -5.61], [0.0, 3.931, -5.61], [-3.93, 5.896, -4.171], [0.0, 1.965, -4.171], [0.0, 5.896, -4.171], [-5.896, 5.896, -2.731], [-1.965, 1.965, -2.731], [-1.965, 5.896, -2.731], [-5.896, 3.931, -1.39], [1.965, 3.931, -1.39], [-1.965, 3.931, -1.39], [-3.93, 3.931, -0.048], [0.0, 0.0, -0.048], [0.0, 3.931, -0.048], [-3.93, 5.896, 1.39], [0.0, 1.965, 1.39], [0.0, 5.896, 1.39], [-5.896, 5.896, 2.83], [-1.965, 1.965, 2.83], [-1.965, 5.896, 2.83], [-5.896, 3.931, 4.172], [1.965, 3.931, 4.172], [-1.965, 3.931, 4.172], [-3.93, 3.931, 5.513], [0.0, 0.0, 5.513], [0.0, 3.931, 5.513], [-3.903, 5.898, 6.916], [-0.032, 1.967, 6.971], [-0.026, 5.9, 6.952], [2.01, 2.035, 8.325], [-1.99, 5.831, 8.414], [-2.03, 1.973, 8.433], [-5.936, 3.948, 9.604], [1.878, 3.932, 9.739], [-1.95, 3.914, 9.845], [-0.025, 0.74, 10.736], [-4.077, 3.89, 10.945], [0.105, 3.211, 11.331], [-3.597, 6.081, 12.077], [-2.017, 4.242, 12.674], [2.619, 3.477, 13.134], [-4.014, 2.405, 13.199], [0.817, 1.32, 13.41], [0.281, 3.849, 14.233], [-4.558, 4.867, 14.376], [-2.594, 6.791, 14.412], [-1.632, 1.912, 14.417], [-2.105, 4.361, 15.705], [2.785, 3.373, 15.84], [-4.079, 2.395, 15.875], [0.845, 1.397, 15.93], [0.326, 3.884, 17.183], [-4.555, 4.837, 17.2], [-1.636, 1.923, 17.213], [-2.576, 6.791, 17.222], [-4.075, 2.391, 18.619], [0.833, 1.415, 18.624], [-2.108, 4.357, 18.581], [2.792, 3.379, 18.593], [-1.631, 1.912, 19.996], [-4.56, 4.84, 19.988], [0.333, 3.879, 19.99], [-2.598, 6.806, 19.997], [-4.082, 2.396, 21.414], [0.835, 1.415, 21.364], [-2.111, 4.362, 21.363], [2.795, 3.375, 21.365]]}}], "notes_on_the_results": {"notes": ["in cells 1, 2 and 3 the two interfaces together are rich in the semiconductor's anions, as the search could choose among a face's endings and add atoms; a real contact with fewer to draw on could have another barrier", "in 1 of its 3 cells the two crystals have mixed, so the interface isn't abrupt: the barrier there is that of the mixed layer found, and not of the contact's own crystal and face, and the interface energy includes the heat of that reaction, as far as this thin cell and short search let it go", "the search could add or remove atoms at the chemical potentials given, as if from a reservoir, and the interface energy includes what that gained; had the two crystals been their only source, with pure elements left over or the alloy's proportions shifted, the same cells would give 1.00 J/m², or less if those elements reacted in turn", "along (001) this ordered alloy is a stack of pure planes, and the search tried only three of each face's four endings, so which parent compound's layer meets the contact, and a surplus of up to a plane, may come from that limit or from only a slight preference"]}, "run_times": ["structure search with the learned potential PET-MAD, 6 runs (96 to 166 atoms): 338 to 913 s each on 16 vCPUs (AMD EPYC, Intel Xeon).", "r²SCAN relaxation in our DFT code, 3 runs (96 to 133 atoms): 78 to 284 s each on 16 vCPUs (AMD EPYC, Intel Xeon).", "r²SCAN single point in our DFT code (133 atoms): 582 s on 16 vCPUs (AMD EPYC).", "r²SCAN single point in our DFT code, 2 runs (96 to 133 atoms): 142 to 154 s each on 16 vCPUs (AMD EPYC)."]}